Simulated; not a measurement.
{"formula": "BaZnTe2O7", "space_group": "Ama2", "property": "point defect", "of": {"defect": "interstitial H"}, "method": {"name": "r²SCAN supercell at one k-point, searched from several starting structures in PBEsol, corrected for its size, and set against HSE06's band edges", "program": "VASP 6.6.1, with our DFT code for the band edges and the permittivity, and pydefect 0.10.1 for the correction"}, "notes": ["Charges from +1 to −1 were calculated, in a supercell of 88 atoms whose images lie 10.2 Å apart. There, at one mean-value k-point, away from Γ, VASP relaxed eleven defect structures with PBEsol, and then, with r²SCAN, the best at each charge that the defect held. A relaxation stops, often at its first step in the second functional, once it is predicted to gain under 4 meV more in the first or 8 meV in the second, and that gain is counted. One that runs out of steps may have up to 50 meV left. The size correction (after Kumagai and Oba) uses a static permittivity of 9.3 to 19.0 by axis.", "Only its likeliest places were calculated, so a lower one may have been missed. Only the nearest neighbours are listed, so longer bonds may be left out. HSE06 often makes so wide a gap too narrow, by a few tenths of an eV or, in the widest, by over 2 eV, so levels may lie further from one edge or both than is given, and one just inside the true gap may be missed. The edges' error also passes into the formation energies of charged states, and of those with a shallow or localised carrier.", "The remaining notes are on the crystal's structure and ground state.", "The gap of an oxide of Zn, Cd, In or tetravalent Sn in r²SCAN is often half the real one."], "caution": "Some of these results are doubtful; see the notes after them.", "structure": {"cell": {"a": 5.56, "b": 15.405, "c": 7.323}, "sites": [["Ba", "4b", 0.25, 0.2105, 0], ["Zn", "4b", 0.25, 0.1152, 0.4838], ["Te", "4b", 0.25, 0.4223, 0.7385], ["Te", "4b", 0.25, 0.4266, 0.2547], ["O", "4a", 0, 0, 0.1287], ["O", "4b", 0.25, 0.3654, 0.4985], ["O", "4b", 0.25, 0.4841, 0.9669], ["O", "8c", 0.006, 0.1443, 0.6894], ["O", "8c", 0.0061, 0.3442, 0.8092]], "relaxed_in": "r²SCAN", "starting_structure": "a measured one from the Crystallography Open Database"}, "values": {"host_band_gap_eV": 3.57, "stable_charges": null, "transition_levels": [{"charges": "+1/0", "above_valence_band_eV": null, "below_conduction_band_eV": null}, {"charges": "0/-1", "above_valence_band_eV": null, "below_conduction_band_eV": null}], "formation_energy_with_fermi_level_at_valence_band_top_eV": {"+1": -1.62, "0": null, "-1": 3.64}, "formation_energy_with_fermi_level_in_mid_gap_eV": null, "growth_for_these_energies": {"favours_the_defect": "most", "chemical_potentials_from_elements_at_0_K_eV": {"H": -0.85}, "in_equilibrium_with": ["solid Ba₃Te₄O₁₁ from the Materials Project", "solid Zn₃TeO₆ (structure by analogy)", "solid Zn₂Te₃O₈ from the Materials Project", "solid BaTeO₃·H₂O from OQMD"]}, "unpaired_electrons": {"+1": 0, "0": 1, "-1": 0}}, "ground_state": {"method": "r²SCAN", "program": "our DFT code", "energy_above_hull_meV_per_atom": 0, "magnetic_order": "none"}, "notes_on_the_results": {"notes": ["Aligned by the mean electrostatic potential, HSE06's valence-band top lies 0.92 eV below r²SCAN's, and its conduction-band bottom 0.29 eV above r²SCAN's, whose gap is 2.36 eV with the supercell's settings. These values leave out spin–orbit coupling, which hardly changes the ground state's gap. Unless it is said below, a deep level stays put while those edges move, so its depth changes by that edge's shift.", "The charges' crossing (+1/−1) lies 2.63 eV above the valence-band top.", "At a charge of +1, it has 2 O at 1.12 to 1.33 Å. At a charge of −1, it has 1 O at 1.03 Å. At a charge of 0 the defect has the localised electron. 26% of its orbital is on one Te, with 54% in all on five O nearby. The Te's 6 bonds to O, of 1.87 to 2.00 Å, lengthen by between 0.02 and 0.29 Å. Another bond of 2.54 Å, between one O and one Te, shortens by 0.25 Å.", "From H₂ gas at 1000 K and 1 bar, whatever else that would form, H⁺ costs −1.76 eV with the Fermi level at the valence-band top.", "The following capture's numbers are only for information, and aren't settled, since the energy of one of its two charges isn't. At a charge of 0 the defect can capture a hole from the valence-band top, which frees 2.52 eV. The atoms then move, by 2.8 amu^½ Å in mass-weighted distance, and give 1.42 eV to phonons, so the emission peaks at 1.11 eV. Of that relaxation, 0.29 eV is the correction for the cell's size, mostly for the ions' polarisation beyond it. The motion and its forces are only those within the cell. By the forces that set off that motion, the phonons' mean energy is 57 meV, and so the Huang–Rhys factor is 25. That makes the band 0.67 eV wide at half its height in the cold, and 0.75 eV at 300 K. The two states' parabolas cross 0.22 eV up, which is the classical barrier to capture without light. Any error in HSE06's gap passes into these energies.", "In r²SCAN the lowest state at a charge of −1 came from the proton's own structure, and lies 0.43 eV below the best from the other starting structures. From +1 to that state the H stays bonded to O, and one Te–O bond lengthens from 2.00 to 2.49 Å.", "At a charge of 0 the electron is loosely trapped. In our tests such ones came out up to 1.1 eV deeper than in HSE06, so that charge's energy and levels aren't settled. That charge may be the lowest in mid-gap, so the energy there isn't settled.", "These numbers aren't settled, and are only for information. The charges that came out stable are +1, 0 and −1. With the Fermi level at the valence-band top, the formation energy came out at 0.91 eV at a charge of 0. A localised carrier's energy is from an orbital of the distorted cell without it, and moves with its band edge from r²SCAN to HSE06. Counted from the valence-band top, the runs put the level (+1/0) at 2.52 eV and the level (0/−1) at 2.74 eV. In mid-gap the formation energy came out at 0.17 eV.", "H₂ and O₂ are taken as no richer than at 1000 K and 1 bar, and all else is at 0 K. Steam and hydrogen's other gaseous compounds are counted only as solids at 0 K, so in a crystal that hydrogen reduces easily the true formation energy is higher. With the Fermi level less than 1.62 eV above the valence-band top its energy is below zero, so it would form until it had pushed the Fermi level back."], "on_the_method": {"known_error": "This sort of defect wasn't checked systematically, but donors' levels deeper than 0.1 eV were 0.4 eV from measured ones on average, and anion vacancies' 0.6 eV; formation energies were 0.5 eV off for Schottky and Frenkel pairs, nearly all in halides, and a like calculation of neutral oxygen vacancies was 0.8 eV off."}}, "run_times": {"this_property": ["Our DFT code, r²SCAN single point (22 atoms, 36 k-points): 19 s on 4 vCPUs (AMD EPYC).", "Our DFT code, HSE06 single point with band energies (22 atoms, 36 k-points, bands at 2 k-points): 2.7 min on 16 vCPUs (AMD EPYC).", "Our DFT code, r²SCAN single point with band energies (22 atoms, 64 k-points, bands at 4 k-points): 25 s on 4 vCPUs (AMD EPYC).", "Our DFT code, r²SCAN DFPT Γ-point phonons, permittivity and Born charges with their ground state (22 atoms, 48 k-points, further k-points of its own for the field's response): 2.1 min on 16 vCPUs (AMD EPYC).", "pydefect, finite-size charge corrections, 20 runs: 2 to 5 s each on 4 vCPUs, summing to 62 s.", "Its runs, timed or not, include those on the perfect crystal, and any on an element, but not those behind its hull of competing phases."]}}